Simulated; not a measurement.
{"formula": "Mg2ZnBi2", "space_group": "P3m1", "property": "relaxed structure and formation energy", "method": {"name": "r²SCAN+rVV10", "program": "our DFT code"}, "notes": ["A learned potential took the relaxation's first steps, and DFT finished it. No distortion of lower symmetry was looked for, except any that an order of spins or orbitals brings, so the crystal may be unstable against one.", "The values with spin–orbit coupling rest on a further run, with no atom moved. All the others leave it out. In our tests on six compounds, our DFT code and VASP differed by 0.01 eV per atom on average in the coupling's effect on the formation energy.", "The hull is built from a list of measured and predicted phases of these elements, in the same method. Most of those were relaxed by a learned potential and then loosely by DFT, which in a few left the potential's cell as it was.", "Without spin–orbit coupling, which lowers free atoms of Tl, Pb, Bi and Po, the cohesive energy is too high.", "The states at the Fermi level are averaged over about 0.1 eV.", "A label such as Mg1 counts that element's sites, in the structure's order.", "The formation energy is relative to hcp Mg, hcp Zn and rhombohedral Bi."], "caution": "Some of these results are doubtful; see the notes after them.", "values": {"formation_energy_eV_per_atom": -0.158, "energy_above_hull_meV_per_atom": 49, "cohesive_energy_eV_per_atom": 2.24, "band_gap_eV": 0.0, "states_at_fermi_level_per_eV_per_atom": 0.1, "unenhanced_sommerfeld_coefficient_mJ_per_K2_per_mol_of_atoms": 0.25, "density_g_per_cm3": 6.76, "volume_Å3_per_atom": 26.14, "magnetic_order": "none", "formation_energy_with_spin_orbit_eV_per_atom": -0.141, "band_gap_with_spin_orbit_eV": 0.0, "states_at_fermi_level_with_spin_orbit_per_eV_per_atom": 0.17, "dimensions_of_bonding": 3, "is_polar": true, "nearest_neighbours_Å": {"Zn–Bi": 2.85, "Mg–Bi": 2.87}, "neighbours": {"Mg1": "4 Bi at 2.87 Å and 3 Zn at 3.13 Å", "Mg2": "6 Bi (3 at 3.04 and 3 at 3.15 Å) [octahedron, angles 86 to 96°]", "Zn": "4 Bi (3 at 2.85 and 1 at 2.92 Å) and 3 Mg at 3.13 Å", "Bi1": "3 Zn at 2.85 Å and 4 Mg (1 at 2.87 and 3 at 3.15 Å)", "Bi2": "6 Mg (3 at 2.87 and 3 at 3.04 Å) and 1 Zn at 2.92 Å"}, "shortest_distances_of_other_pairs_Å": {"Mg–Mg": 3.8}, "lowest_mixture_of_other_formulas": [{"formula": "Mg3Bi2", "space_group": "P-3m1", "share_of_atoms": 0.667, "formation_energy_eV_per_atom": -0.31, "structure_is_from": "the Materials Project"}, {"formula": "Zn", "share_of_atoms": 0.2}, {"formula": "Bi", "share_of_atoms": 0.133}], "energy_above_that_mixture_meV_per_atom": 49}, "structure": {"cell": {"a": 4.516, "c": 7.399}, "sites": [["Mg", "1a", 0, 0, 0], ["Mg", "1b", "1/3", "2/3", 0.3734], ["Zn", "1c", "2/3", "1/3", 0.7664], ["Bi", "1a", 0, 0, 0.6122], ["Bi", "1c", "2/3", "1/3", 0.1609]], "relaxed_in": "r²SCAN+rVV10", "before_relaxation": {"source": "a guess, made by putting other elements into another crystal's structure, and relaxing or resizing it with learned potentials", "space_group": "P3m1", "cell": {"a": 4.525, "c": 7.443}, "sites": [["Mg", "1a", 0, 0, 0], ["Mg", "1b", "1/3", "2/3", 0.3759], ["Zn", "1c", "2/3", "1/3", 0.7652], ["Bi", "1a", 0, 0, 0.614], ["Bi", "1c", "2/3", "1/3", 0.1577]]}}, "notes_on_the_results": {"notes": ["Learned potentials relaxed some other structures of this formula and put them higher, and DFT didn't calculate them, so one may still be lower. The nearest is in space group Ibam, and is estimated to lie about 20 meV per atom higher.", "The relaxed crystal is itself among the listed phases, one built by analogy with a form of Mg₂ZnAs₂.", "No moments survive from a start with parallel spins.", "It has no gap, as the valence and conduction bands overlap, by at least 0.28 eV.", "With spin–orbit coupling it has no gap, as the valence and conduction bands overlap by at least 0.80 eV. Without it there is none, as they overlap by at least 0.28 eV. The two overlaps come from different k-points, so a change in them needn't all be the coupling's."], "on_the_method": {"known_error": "On compounds with a large volume per atom in our tests, it missed measured formation enthalpies by 0.06 eV per atom and volumes by 1.7% on average. Its competing phases and elements may have used any of our builds. Put on one zero, their energies agreed within 0.13 meV per atom in nine of ten, but about one magnetic run in fifty ended in another state."}}, "run_times": {"relaxation_and_ground_state": ["The learned potential PET-MAD, first guess at the structure, which DFT may not use (5 atoms): 11 s on 4 vCPUs (AMD EPYC).", "Our DFT code, r²SCAN+rVV10 single point, 4 runs (5 atoms): from 7 s (288 k-points, light settings) to 14 s (847 k-points) on 4 vCPUs (AMD EPYC), summing to 41 s.", "Our DFT code, r²SCAN+rVV10 relaxation (5 atoms, 320 k-points, 6 steps): 17 s on 4 vCPUs (AMD EPYC).", "Our DFT code, r²SCAN+rVV10 single point with band energies, 2 runs (5 atoms, 450 k-points): 13 s (bands at 202 k-points) and 13 s (bands at 679 k-points) on 16 vCPUs (AMD EPYC).", "Our DFT code, r²SCAN+rVV10 single point with band energies, 2 runs (5 atoms, 450 k-points): 10 s (bands at 24 k-points) and 14 s (bands at 27 k-points) on 4 vCPUs (AMD EPYC).", "Our DFT code, r²SCAN+rVV10 single point with density of states (5 atoms, 196 k-points, 1,568-point k-mesh for the density of states): 9 s on 4 vCPUs (AMD EPYC).", "Our DFT code, r²SCAN+rVV10+SOC single point with density of states (5 atoms, 196 k-points, 1,568-point k-mesh for the density of states): 16 s on 16 vCPUs (AMD EPYC).", "Our DFT code, r²SCAN+rVV10+SOC single point with band energies (5 atoms, 196 k-points, bands at 11 k-points): 8 s on 16 vCPUs (AMD EPYC).", "Together these used 20 vCPU-minutes."]}}